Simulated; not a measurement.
{"formula": "LiInMo3O8", "space_group": "P3m1", "property": "point defect", "of": {"defect": "Mg on Li's site"}, "method": {"name": "HSE06 supercell at one k-point, with the atoms held where r²SCAN left them after a search in PBEsol, and corrected for its size", "program": "VASP 6.6.1, with our DFT code for the band gap and the permittivities, and pydefect 0.10.1 for the correction"}, "notes": ["Charges from +1 to −1 were calculated, in a supercell of 78 atoms whose images lie 9.9 Å apart. There, at one mean-value k-point, away from Γ, VASP relaxed ten defect structures with PBEsol, and then, with r²SCAN, the best at each charge that the defect held. A relaxation stops, often at its first step in the second functional, once it is predicted to gain under 4 meV more in the first or 8 meV in the second, and that gain is counted. One that runs out of steps may have up to 50 meV left. The size correction (after Kumagai and Oba) uses a static permittivity of 8.5 to 16.1 by axis.", "Only the nearest neighbours are listed, so longer bonds may be left out.", "In such a compound of Mo, HSE06's gap may be too wide as well as too narrow, and the levels' depths err with it.", "The remaining notes are on the crystal's structure and ground state.", "The gap in r²SCAN is typically 20 to 30% too narrow, by our tests."], "caution": "Some of these results are doubtful; see the notes after them.", "values": {"host_band_gap_eV": 2.68, "stable_charges": [1, 0], "further_charges_may_be_stable": true, "transition_levels": [{"charges": "+1/0", "above_valence_band_eV": 2.23, "below_conduction_band_eV": 0.46}]}, "structure": {"cell": {"a": 5.737, "c": 5.02}, "sites": [["Li", "1a", 0, 0, 0], ["In", "1b", "1/3", "2/3", 0.0331], ["Mo", "3d", 0.813, 0.187, 0.555], ["O", "1a", 0, 0, 0.3604], ["O", "1c", "2/3", "1/3", 0.8352], ["O", "3d", 0.1587, 0.8413, 0.7795], ["O", "3d", 0.5007, 0.4993, 0.3174]], "relaxed_in": "r²SCAN", "starting_structure": "a calculated one from the Materials Project"}, "ground_state": {"method": "r²SCAN", "program": "our DFT code", "energy_above_hull_meV_per_atom": 0, "magnetic_order": "none"}, "notes_on_the_results": {"notes": ["VASP then ran HSE06 on two of the defect's structures and on the perfect cell, with the atoms held. Those are the states that were stable in r²SCAN or might become so, and the hybrid hasn't tested any other charge. The valence-band top is the perfect cell's highest level, moved by r²SCAN's step from its k-point to the true top, and the gap of 2.7 eV is HSE06's by our DFT code.", "As the Fermi level rises through the gap, the defect's charge goes from +1 to 0. (+1/0) lies 2.23 eV above the valence-band top and 0.46 eV below the conduction-band bottom. No negative state was found to be stable in the gap (but no starting structure put a second electron into the first one's distortion).", "Counting from the valence-band top, the study from r²SCAN's energies, in the same gap, has (+1/0) at 2.08 eV. That study's energy at a charge of 0 isn't plain r²SCAN's, whose self-interaction tends to spread a carrier. The trapped electron's energy is taken from its orbital, as calculated in the same structure without that carrier. Not all of that study's levels are settled.", "At a charge of +1, it has 4 O at 1.84 to 1.94 Å, where Li had 4 O at 1.81 to 1.93 Å. At a charge of 0, with one unpaired electron and 73% of the atoms' spin on one Mo, it has 4 O at 1.84 to 1.94 Å, where Li had 4 O at 1.81 to 1.93 Å.", "At a charge of 0, HSE06 leaves a force of 1.0 eV/Å, net of any in the perfect cell, on an atom, so that state might gain up to some tenths of an eV by relaxing. With self-interaction taken out, the study in r²SCAN traps an electron 0.60 eV from the conduction-band bottom, at a charge of 0. Methods can differ by half an eV or more on such a carrier, even on one structure.", "At a charge of −1 the extra electrons spread widely from each of the search's usual starting structures that settled in PBEsol, whose conduction band lies too low. So four distorted starting structures were relaxed again at a k-point where that band lies 0.10 eV higher. None gave a settled structure with those electrons localised in the gap. A DX centre isn't ruled out."], "on_the_method": {"known_error": "Twenty donors' levels were 0.13 eV from measured ones on average, but the eight deeper than 0.1 eV were 0.3 off and the worst 1.2."}}, "run_times": {"this_property": ["Our DFT code, r²SCAN single point (13 atoms, 80 k-points): 7 s on 4 vCPUs (Intel Xeon).", "Our DFT code, HSE06 single point with band energies (13 atoms, 80 k-points, bands at 2 k-points): 38 s on 16 vCPUs (Intel Xeon).", "Our DFT code, r²SCAN single point with band energies (13 atoms, 150 k-points, bands at 4 k-points): 11 s on 4 vCPUs (Intel Xeon).", "Our DFT code, r²SCAN DFPT Γ-point phonons, permittivity and Born charges with their ground state (13 atoms, 150 k-points, further k-points of its own for the field's response): 49 s on 16 vCPUs (Intel Xeon).", "pydefect, finite-size charge corrections, 17 runs: 2 to 3 s each on 4 vCPUs, summing to 43 s.", "Its runs, timed or not, include those on the perfect crystal, and the semilocal search for the defect's structures."]}}